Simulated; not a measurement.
{"formula": "MgPd4Sn2", "space_group": "R-3m", "property": "plasma frequency and Fermi velocity", "method": {"name": "r²SCAN", "program": "The DFT code and BoltzTraP2 26.3.1", "known_error": "In our tests on 28 metals, its plasma frequencies missed the measured ones by 13% in the median and were mostly too high, most of all in the magnets Fe and FeSn, at 1.7 and 2.6 times the measured."}, "notes": ["BoltzTraP2 interpolated the bands from 1248 irreducible k-points. The sums over the Fermi surface are at 300 K, without spin–orbit coupling. The plasma frequency is Drude's, unscreened. All electrons are taken to have one mean free path λ, which isn't calculated. Correlations that make electrons heavier are left out."], "values": {"plasma_frequency_eV": 6.42, "rms_fermi_velocity_1e5_m_per_s": 7.92, "resistivity_times_mean_free_path_1e-16_ohm_m2": 9.97, "lowest_plasma_frequency_eV": 5.75, "highest_plasma_frequency_eV": 6.73, "resistivity_times_mean_free_path_along_best_axis_1e-16_ohm_m2": 9.33, "resistivity_times_mean_free_path_along_worst_axis_1e-16_ohm_m2": 11.5}, "structure": {"cell": {"a": 4.46, "c": 21.886}, "sites": [["Mg", "3a", 0, 0, 0], ["Pd", "6c", 0, 0, 0.1246], ["Pd", "6c", 0, 0, 0.3755], ["Sn", "6c", 0, 0, 0.2469]], "relaxed_in": "r²SCAN", "starting_structure": "a calculated one from the Alexandria database"}, "ground_state": {"method": "r²SCAN", "program": "dft", "energy_above_hull_meV_per_atom": 86, "magnetic_order": "none"}, "notes_on_the_results": {"notes": ["The plasma frequency is 6.73 eV in the ab plane and 5.75 along c, with a root mean square of 6.42. On their own k-mesh, these sums have 0.45 states per eV and atom at the Fermi level.", "The resistivity times λ is 9.33 × 10⁻¹⁶ Ω m² in the ab plane and 11.5 along c, with a harmonic mean of 9.97."]}, "run_times": {"this_property": ["r²SCAN single point with band energies, 2 runs (7 atoms, 392 k-points): 15 s (bands at 88 k-points) and 19 s (bands at 169 k-points) on 4 vCPUs (AMD EPYC).", "r²SCAN single point with band energies, 5 runs (7 atoms, 392 k-points): from 9 s (bands at 512 k-points) to 20 s (bands at 1,248 k-points) on 16 vCPUs, summing to 65 s.", "BoltzTraP2, band interpolation and Boltzmann transport, 4 runs (7 atoms): from 12 s (6 bands, 88 irreducible k-points) to 25 s (6 bands, 1,248 irreducible k-points) on 4 vCPUs (AMD EPYC), summing to 70 s.", "Together these used 24 vCPU-minutes."]}}